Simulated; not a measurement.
{"formula": "Sr2Cu2ZnO2S2", "space_group": "I4/mmm", "property": "Bader charges", "method": {"name": "r²SCAN, with Bader's analysis of the density", "program": "our DFT code", "known_error": "In our tests on over 100 crystals, our DFT code's and VASP's mean charges of an element differed by 0.01 e in the median, and by about 0.3 e at most, in perchlorates, where our DFT code's match a calculation with all the electrons."}, "notes": ["A Bader charge is not an oxidation state: in a salt it's usually smaller, and in an alloy it also counts how the atoms share the space.", "Our own script averages the atoms' charges, and gives any maximum of the density on a bond between two like atoms of a non-metal or metalloid to those atoms.", "The remaining notes are on the crystal's structure and ground state.", "r²SCAN puts Cu's and Ag's filled d levels too high, so such a compound's gap is typically 0.6 to 1.1 eV too narrow, and can close."], "structure": {"cell": {"a": 3.99, "c": 17.774}, "sites": [["Sr", "4e", 0, 0, 0.4082], ["Cu", "4d", 0, 0.5, 0.25], ["Zn", "2a", 0, 0, 0], ["O", "4c", 0, 0.5, 0], ["S", "4e", 0, 0, 0.1737]], "relaxed_in": "r²SCAN", "starting_structure": "a calculated one from the Materials Project"}, "values": {"mean_charges_e": {"Sr": 1.54, "Cu": 0.42, "Zn": 1.22, "O": -1.4, "S": -1.17}, "mean_basin_volumes_Å3": {"Sr": 16.5, "Cu": 12.9, "Zn": 10.0, "O": 12.9, "S": 23.4}}, "ground_state": {"method": "r²SCAN", "program": "our DFT code", "energy_above_hull_meV_per_atom": 76, "magnetic_order": "none"}, "run_times": {"this_property": ["Our DFT code, r²SCAN single point with Bader charges (9 atoms, 400 k-points): 7 s on 4 vCPUs (AMD EPYC)."]}}